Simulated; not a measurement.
{"formula": "Rb2Pa2Te5", "space_group": "Cmce", "property": "effective masses", "method": {"name": "r²SCAN+rVV10 without spin–orbit coupling or phonons, as the bare bands' conductivity masses, averaged over each edge's carriers at 300 K", "program": "The DFT code and BoltzTraP2 26.3.1", "known_error": "We have no test on magnets or on bands as narrow as its holes', whose masses depend strongly on the functional, and whose real carriers often hop as small polarons."}, "notes": ["A carrier's mass is the harmonic mean over directions.", "The distance to the next band is the least at one k-point, among the states within 0.1 eV of the edge.", "A density-of-states mass is that of one band with both spins which would hold as many carriers.", "The moments are held in their order, which a real crystal may have lost at 300 K. Another order, even of nearly the same energy, can halve or double a heavy mass.", "Values are capped at 50 mₑ. A heavier mass is only rough, and the interpolation's noise can make it far too light.", "In reality an actinide's 5f bands are much changed by spin–orbit coupling and by correlation, which are left out, so the figures for any edge that is made of them are only a rough guide.", "Coordinates of k are in the reciprocal axes of the conventional cell.", "The remaining notes are on the crystal's structure and ground state.", "Few compounds of Pa have been made, so a missing competing phase is likelier than usual.", "A partly filled 5f shell has several states in r²SCAN, and a calculation can end in one that is up to 0.1 eV per atom above the lowest, with another gap and another ranking of the magnetic orders.", "The ground state's two gaps alone don't show whether spin–orbit coupling has inverted the bands.", "r²SCAN+rVV10 can choose the wrong magnetic order, or give one to a crystal that really has none."], "caution": "Some of these results are doubtful; see the notes after them.", "structure": {"cell": {"a": 17.576, "b": 8.554, "c": 8.507}, "sites": [["Rb", "8d", 0.2059, 0, 0], ["Pa", "8f", 0, 0.1458, 0.3414], ["Te", "4a", 0, 0, 0], ["Te", "16g", 0.1134, 0.1492, 0.6464]], "relaxed_in": "r²SCAN+rVV10", "starting_structure": "a calculated one from the Alexandria database"}, "values": {"electron_mass_mₑ": 1.5, "electron_masses_by_direction_mₑ": {"along b": 0.79, "along c": 1.5, "along a": 39}, "electron_density_of_states_mass_mₑ": 1.3, "effective_density_of_conduction_states_at_300_K_per_cm3": 3.7e+19, "conduction_bottom_at": "Γ", "distance_to_the_next_conduction_band_of_its_spin_eV": 0.05, "distance_to_the_conduction_bottom_of_the_other_spin_eV": 0.38, "hole_mass_mₑ": 4.4, "hole_masses_by_direction_mₑ": {"along b": 2.4, "along c": 3.9, "along a": "over 50"}, "hole_density_of_states_mass_mₑ": 2.7, "effective_density_of_valence_states_at_300_K_per_cm3": 1.1e+20, "valence_top_at": "zone-boundary point k = (1, 0, 0)", "distance_to_the_next_valence_band_of_its_spin_eV": 0.02, "distance_to_the_valence_top_of_the_other_spin_eV": 0.51}, "ground_state": {"method": "r²SCAN+rVV10", "program": "dft", "energy_above_hull_meV_per_atom": 0, "magnetic_order": "ferromagnetic", "kind_of_order_is_decided_in_this_method": false}, "notes_on_the_results": {"notes": ["Spin–orbit coupling, which is left out, takes much of r²SCAN+rVV10's gap, so the real masses may be far from these, and even several times lighter.", "The valence band comes within 0.02 eV of its top at Γ too.", "Holes, whose edge lies at the zone-boundary point k = (1, 0, 0): 2.38 mₑ along b, 3.85 along c and 210 along a, with a harmonic mean of 4.38. Their band comes within 0.02 eV of that edge at Γ, where the gap counts as direct. Their density-of-states mass, that of one band with both spins which would hold as many carriers as all their valleys do, is 2.68 mₑ. At the edge's own wavevector, the next band of its spin lies 0.12 eV lower. Among the states within 0.1 eV of the edge, that vertical distance falls to about 0.02 eV. The other spin's edge lies about 0.51 eV lower.", "HSE06 puts the conduction bottom at zone-boundary point k = (1, 0, 0), so the electrons' masses may differ from these.", "The gap of these bands, 0.12 eV, is well under HSE06's, 0.52, so their edges may be other states than the real ones, or have other shapes.", "The remaining notes are on the crystal's structure and ground state.", "The ground state's moments on protactinium are the spins alone, without the orbital moments that spin–orbit coupling brings. The real moments on protactinium, and their order, may be quite different, or they may vanish.", "The magnetic order is undecided, since the lowest states are too close to rank with confidence.", "In r²SCAN+rVV10, a gap as narrow as this crystal's is often half the real one, or less."]}, "run_times": {"this_property": ["r²SCAN+rVV10 single point with band energies, 5 runs (18 atoms, 72 k-points, spin-polarised): from 60 s (bands at 24 k-points) to 4.3 min (bands at 320 k-points) on 16 vCPUs (Intel Xeon), summing to 12 min.", "BoltzTraP2, band interpolation and Boltzmann transport (18 atoms, 11 bands, 209 irreducible k-points): 4 s on 4 vCPUs (AMD EPYC).", "Together these used 3.2 vCPU-hours."]}}